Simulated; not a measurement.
{"formula": "CuCoAlSe4", "space_group": "P4_122", "property": "plasma frequency and Fermi velocity", "method": {"name": "r²SCAN", "program": "The DFT code and BoltzTraP2 26.3.1", "known_error": "In our tests on 28 metals, its plasma frequencies missed the measured ones by 13% in the median and were mostly too high, most of all in the magnets Fe and FeSn, at 1.7 and 2.6 times the measured."}, "notes": ["BoltzTraP2 interpolated the bands from 120 irreducible k-points. The sums over the Fermi surface are at 300 K, without spin–orbit coupling. The plasma frequency is Drude's, unscreened. All electrons are taken to have one mean free path λ, which isn't calculated. Correlations that make electrons heavier are left out."], "structure": {"cell": {"a": 7.229, "c": 10.179}, "sites": [["Cu", "4c", 0.2419, 0.2419, 0.375], ["Co", "4a", 0, 0.2472, 0], ["Al", "4b", 0.5, 0.2517, 0], ["Se", "8d", 0.0186, 0.2384, 0.7658], ["Se", "8d", 0.2384, 0.4799, -0.0008]], "relaxed_in": "r²SCAN", "starting_structure": "a calculated one from the Open Quantum Materials Database"}, "values": {"plasma_frequency_eV": 1.79, "rms_fermi_velocity_1e5_m_per_s": 2.05, "resistivity_times_mean_free_path_1e-16_ohm_m2": 33.0, "lowest_plasma_frequency_eV": 1.64, "highest_plasma_frequency_eV": 1.86, "resistivity_times_mean_free_path_along_best_axis_1e-16_ohm_m2": 31.7, "resistivity_times_mean_free_path_along_worst_axis_1e-16_ohm_m2": 35.9}, "ground_state": {"method": "r²SCAN", "program": "dft", "energy_above_hull_meV_per_atom": 36, "magnetic_order": "none"}, "notes_on_the_results": {"notes": ["The plasma frequency is 1.86 eV in the ab plane and 1.64 along c, with a root mean square of 1.79. On their own k-mesh, these sums have 0.55 states per eV and atom at the Fermi level.", "The resistivity times λ is 31.7 × 10⁻¹⁶ Ω m² in the ab plane and 35.9 along c, with a harmonic mean of 33.0.", "The remaining notes are on the crystal's structure and ground state.", "The ground state's Fermi level lies about 0.6 eV below a gap of about 0.7 eV, with 4 holes between them for every 28 atoms."]}, "run_times": {"this_property": ["r²SCAN single point with band energies, 5 runs (28 atoms, 96 k-points): from 41 s (bands at 24 k-points) to 4.2 min (bands at 320 k-points) on 16 vCPUs, summing to 9.8 min.", "BoltzTraP2, band interpolation and Boltzmann transport, 3 runs (28 atoms, 10 bands): from 2 s (120 irreducible k-points) to 3 s (50 irreducible k-points) on 4 vCPUs, summing to 8 s.", "Together these used 2.6 vCPU-hours."]}}